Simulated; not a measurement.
{"formula": "Rb2PdBr6", "space_group": "Fm-3m", "property": "refractive index and optical absorption", "method": {"name": "r²SCAN+rVV10 by independent particles, moved to HSE06's gap, without excitons, local fields, phonons or spin–orbit coupling", "program": "dft", "known_error": "In our tests on 54 crystals with direct gaps over 1.2 eV, it missed the refractive index measured below the gap by 3% on average, while Abbe numbers were about a quarter too high, and absorption near the edge was often only half the measured."}, "notes": ["The onsets share the error of HSE06's gap. In our tests on nine compounds of Pd, Pt or Ir without moments, none an oxide, fluoride or chloride, HSE06 missed the measured gap by 0.3 eV on average, either way."], "caution": "Some of these results are doubtful; see the notes after them.", "values": {"refractive_index_at_long_wavelengths": 2.33, "electronic_permittivity": 5.44, "refractive_index_at_589_nm": 3.14, "abbe_number": null, "onset_of_direct_absorption_at_1_per_μm_eV": 1.92, "onset_above_band_gap_eV": 0.63, "onset_of_direct_absorption_at_10_per_μm_eV": 2.14, "direct_absorption_at_589_nm_per_μm": 9.1, "efficiency_of_an_ideal_solar_cell_0.5_μm_thick_by_direct_absorption_percent": 15.1}, "structure": {"cell": {"a": 10.308}, "sites": [["Rb", "8c", 0.25, 0.25, 0.25], ["Pd", "4a", 0, 0, 0], ["Br", "24e", 0.241, 0, 0]], "relaxed_in": "r²SCAN+rVV10", "starting_structure": "a calculated one from the Materials Project"}, "ground_state": {"method": "r²SCAN+rVV10", "program": "dft", "energy_above_hull_meV_per_atom": 0, "magnetic_order": "none"}, "notes_on_the_results": {"notes": ["Every transition is moved up by 0.72 eV, which makes the least direct gap 1.32 eV, as in HSE06. The band gap in HSE06 is 1.30 eV, and without phonons nothing is absorbed between the two.", "The transition across r²SCAN+rVV10's least direct gap, at X, is forbidden or nearly so: its Kane energy 2|p|²/m is under 0.01 eV. The first transition at that point whose mean Kane energy is 1 eV or more lies 0.62 eV higher.", "Direct absorption that is under 1 per μm, but can still matter in a thick piece, begins at the least direct gap of 1.32 eV.", "Up to 8 eV, the mean ε₂, smoothed, has peaks of 9.1 at 2.5 eV and 4.9 at 4.5 eV.", "Light of 589 nm lies above the direct gap, so the index there is the real part of a complex one, which we haven't tested and which can change fast with the wavelength. The index doesn't rise from 656 nm to 486, where it is 2.96 and 2.82, so it has no Abbe number.", "Sunlight (AM1.5G) offers 35.9 mA/cm² above the band gap of 1.30 eV, of which a film 500 nm thick on a mirror, with no reflection at its front, absorbs 16.7. With only the radiative loss of a perfect absorber with that gap, a film's efficiency would be 15.1%. That is as uncertain as the absorption near the edge.", "The shift exceeds the gap that it corrects, so the strength of the absorption near the edge is uncertain.", "Spin–orbit coupling, which is left out, narrows the band gap by 0.07 eV, and may move the onsets by as much.", "The remaining notes are on the crystal's structure and ground state.", "In our tests on compounds of Rh, Ir, Pd, Pt or Au with oxygen or a halogen, so narrow a gap in r²SCAN+rVV10 was typically 45 to 65% narrower than HSE06's, which may itself be too wide."]}, "run_times": {"this_property": ["HSE06 single point (9 atoms, 4×4×4 k-mesh): 17 s on 16 vCPUs (Intel Xeon).", "r²SCAN+rVV10 single point with independent-particle optics, 2 runs (9 atoms, 5×5×5 k-mesh): 14 s (1 k-point for the optics, 20 empty bands) and 55 s (54 empty bands) on 4 vCPUs (AMD EPYC).", "Together these used 9.1 vCPU-minutes."]}}